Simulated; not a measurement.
{"formula": "LiBaAuSe2", "space_group": "Cmme", "property": "Bader charges", "method": {"name": "r²SCAN+rVV10, with Bader's analysis of the density", "program": "our DFT code", "known_error": "In our tests on over 100 crystals, our DFT code's and VASP's mean charges of an element differed by 0.01 e in the median, and by about 0.3 e at most, in perchlorates, where our DFT code's match a calculation with all the electrons."}, "notes": ["A Bader charge is not an oxidation state: in a salt it's usually smaller, and in an alloy it also counts how the atoms share the space.", "Our own script averages the atoms' charges, and gives any maximum of the density on a bond between two like atoms of a non-metal or metalloid to those atoms.", "The values leave out spin–orbit coupling.", "The remaining notes are on the crystal's structure and ground state.", "The gap in r²SCAN+rVV10 is typically 20 to 30% too narrow, by our tests.", "With spin–orbit coupling a gap in r²SCAN+rVV10 is usually too narrow, so it needn't be nearer the real one than the gap without."], "structure": {"cell": {"a": 6.058, "b": 14.139, "c": 5.786}, "sites": [["Li", "4a", 0.25, 0, 0], ["Ba", "4g", 0, 0.25, 0.2697], ["Au", "4d", 0, 0, 0.5], ["Se", "8m", 0, 0.1279, 0.7803]], "relaxed_in": "r²SCAN+rVV10", "starting_structure": "a calculated one from the Alexandria database"}, "values": {"mean_charges_e": {"Li": 0.89, "Ba": 1.46, "Au": -0.16, "Se": -1.09}, "mean_basin_volumes_Å3": {"Li": 3.9, "Ba": 27.1, "Au": 26.4, "Se": 33.3}}, "ground_state": {"method": "r²SCAN+rVV10", "program": "our DFT code", "energy_above_hull_meV_per_atom": 37, "magnetic_order": "none"}, "run_times": {"this_property": ["Our DFT code, r²SCAN+rVV10 single point with Bader charges (10 atoms, 160 k-points): 43 s on 4 vCPUs (Intel Xeon)."]}}